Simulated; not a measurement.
{"formula": "Bi5TiNbWO15", "space_group": "C2", "property": "orbital make-up of the electronic states", "method": {"name": "r²SCAN, with Löwdin's projections of the states", "program": "our DFT code", "known_error": "In our tests on 61 crystals, our DFT code and VASP agreed within 0.05 eV on a centre and 1 point on a share nine times in ten, but another choice of orbitals often changes a share by 10 to 60% of itself, and typically moves a centre by 0.1 eV, or by 0.3 for an early metal's d and 0.7 for a metal's p."}, "notes": ["Our DFT code projects the states on free atoms' orbitals, made orthogonal by Löwdin's method, and our own script averages over energy, so counts and shares are approximate.", "A shell's centre is the mean energy of the middle 80% of its filled states, over all its element's atoms, and its marks are the means around their 10% and 90% points. Its count includes its share of the bonds, so a formally empty shell has one too.", "What a shell has below the lowest energy that is counted, as in the 2s bands of N, O and F, is left out, so its count can be short.", "Energies are from the valence-band top, and states are counted down to −12 eV, or −17 for Bi 6s. A shell may have gaps between its marks, so its centre is a mean and needn't be a level. Weight in a distant band can pull a mark far out, and the centre too.", "The shares of the highest filled and the lowest empty state are means over any states that are degenerate with them. Those within 0.3 eV can differ, since a flatter band nearby can outweigh that state.", "The rest of the states lies in shells that aren't named, such as most elements' outer s, or in no orbital, as between the atoms. Most metals' empty p shells aren't projected on, so their neighbours' counts and shares take in part of that weight.", "These states are calculated without spin–orbit coupling, which would split Bi 6p and W 5d."], "values": {"filled_shells": {"Bi 6s": {"electrons_per_atom": 1.8, "centre_eV": -8.03, "lower_mark_eV": -9.9, "upper_mark_eV": -0.9}, "Bi 6p": {"electrons_per_atom": 1.3, "centre_eV": -3.52, "lower_mark_eV": -5.2, "upper_mark_eV": -1.3}, "Ti 3d": {"electrons_per_atom": 2.0, "centre_eV": -3.08, "lower_mark_eV": -4.8, "upper_mark_eV": -1.3}, "Nb 4d": {"electrons_per_atom": 2.5, "centre_eV": -3.88, "lower_mark_eV": -5.2, "upper_mark_eV": -1.9}, "W 5d": {"electrons_per_atom": 3.1, "centre_eV": -4.75, "lower_mark_eV": -6.5, "upper_mark_eV": -2.7}, "O 2p": {"electrons_per_atom": 4.9, "centre_eV": -2.61, "lower_mark_eV": -5.3, "upper_mark_eV": -0.8}}, "shares_within_0.3_eV_of_the_valence_band_top_percent": {"O 2p": 81, "Bi 6s": 12, "Bi 6p": 3, "Nb 4d": 1, "Ti 3d": 1, "the rest": 3}, "shares_within_0.3_eV_of_the_conduction_band_bottom_percent": {"W 5d": 70, "O 2p": 25, "Bi 6p": 2, "the rest": 3}, "shares_of_the_highest_filled_state_percent": {"O 2p": 86, "Bi 6s": 8, "Bi 6p": 1, "the rest": 3}, "shares_of_the_lowest_empty_state_percent": {"W 5d": 70, "O 2p": 26, "Bi 6p": 2, "the rest": 2}}, "structure": {"cell": {"a": 42.217, "b": 5.489, "c": 5.439, "beta": 97.1}, "sites": [["Bi", "4c", 0.0687, -0.0071, 0.0415], ["Bi", "4c", 0.069, 0.4978, 0.5889], ["Bi", "4c", 0.1298, 0, 0.5972], ["Bi", "4c", 0.1301, 0.4921, 0.1468], ["Bi", "4c", 0.2494, 0.0168, 0.7576], ["Ti", "4c", 0.1978, 0.0668, 0.2006], ["Nb", "4c", 0.1977, 0.5691, 0.7014], ["W", "2a", 0, 0.5301, 0], ["W", "2b", 0, 0.0302, 0.5], ["O", "4c", 0.0082, 0.3209, 0.2532], ["O", "4c", 0.0082, 0.8207, 0.2624], ["O", "4c", 0.0425, 0.0999, 0.6197], ["O", "4c", 0.0425, 0.6005, 0.9619], ["O", "4c", 0.0997, 0.2759, 0.3596], ["O", "4c", 0.0992, 0.2791, 0.8588], ["O", "4c", 0.0997, 0.7755, 0.3309], ["O", "4c", 0.0989, 0.7787, 0.8299], ["O", "4c", 0.1545, 0.581, 0.5919], ["O", "4c", 0.1559, 0.0895, 0.2223], ["O", "4c", 0.1987, 0.3862, -0.001], ["O", "4c", 0.199, 0.8887, 0.9035], ["O", "4c", 0.2109, 0.3148, 0.492], ["O", "4c", 0.2106, 0.8168, 0.4338], ["O", "4c", 0.25, 0.6158, 0.8253]], "relaxed_in": "r²SCAN", "starting_structure": "a calculated one from the Materials Project"}, "ground_state": {"method": "r²SCAN", "program": "our DFT code", "energy_above_hull_meV_per_atom": 1, "magnetic_order": "none"}, "notes_on_the_results": {"notes": ["The remaining notes are on the crystal's structure and ground state.", "Without spin–orbit coupling, a wide gap in r²SCAN of an oxide of Bi is typically within about 10% of the measured edge of absorption."]}, "run_times": {"this_property": ["Our DFT code, r²SCAN single point with density of states (46 atoms, 5×5×5 k-mesh, 1,100-point k-mesh for the density of states): 14 min on 16 vCPUs (AMD EPYC)."]}}